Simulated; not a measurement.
{"formula": "TiSe2", "space_group": "P-3m1", "property": "the elastic constants, and the bulk, shear and Young's moduli", "method": {"name": "small strains, starting from the crystal as relaxed in optB86b-vdW", "program": "VASP 6.6.1", "run_in": "optB86b-vdW", "as_run": ["VASP strained the relaxed crystal, in optB86b-vdW."], "by_quantity": ["bulk modulus: optB86b-vdW, Hill's mean"], "in_general": "The cell is strained slightly along each independent direction, its atoms are relaxed, and the elastic constants are read from the stresses, in the ground state's own method and magnetic order. The moduli are Hill's means for a dense polycrystal at 0 K. They say how a perfect crystal gives at first, and nothing of when it yields or breaks. Our DFT code, VASP or ABINIT gives the forces and stresses, and our own scripts fit the constants to them. Outside our DFT code they also relax the atoms, and they correct VASP's stress for its cutoff."}, "notes": ["VASP strained the relaxed crystal, in optB86b-vdW."], "structure": {"cell": {"a": 3.516, "c": 6.011}, "sites": [["Ti", "1a", 0, 0, 0], ["Se", "2d", "1/3", "2/3", 0.2577]], "relaxed_in": "optB86b-vdW", "starting_structure": "a measured one from the Crystallography Open Database"}, "values": {"bulk_modulus_in_GPa": 38, "shear_modulus_in_GPa": 26, "Young's_modulus_in_GPa": 64}, "notes_on_the_results": {"notes": ["Elastic constants in GPa (atoms relaxed under strains of about 2%, x along a and y in the plane of a and b): C₁₁ = 113, C₁₂ = 25.4, C₁₃ = 16.3, C₃₃ = 42.8, C₄₄ = 16.7, C₁₄ = −5.4.", "A polycrystal, by Hill's mean: bulk modulus 38.3 GPa, shear modulus 26.1 GPa, Young's modulus 63.8 GPa, Poisson's ratio 0.22."]}, "run_times": {"this_calculation": ["The learned potential PET-OMat, finite-difference Hessian to precondition DFT's relaxation, 4 runs (3 atoms): 12 s each on 4 vCPUs (AMD EPYC), summing to 48 s.", "VASP, optB86b-vdW relaxation in a fixed cell for the elastic constants, 4 runs (3 atoms, 5,292 k-points, 3 steps): 7.0 to 7.9 min each on 16 vCPUs (Intel Xeon), summing to 30 min.", "Together these used 8.1 vCPU-hours."]}}